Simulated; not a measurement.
{"formula": "Zr4SnSbN2", "space_group": "P-6m2", "property": "electric field gradients and quadrupole couplings", "method": {"name": "r²SCAN", "program": "dft", "known_error": "In our tests on 74 crystals, 83 quadrupole couplings of various elements lay typically 10% from the measured ones, and within 25% four times in five, though small ones can be far off."}, "notes": ["The gradients are for atoms at rest. Vzz is the tensor's principal value of largest size. A coupling is the size of eQVzz/h, for the isotope's tabulated quadrupole moment Q (Stone, IAEA, INDC(NDS)-0833, 2021). A site's number counts its element's sites in the structure's order.", "Spin–orbit coupling is left out, which can move the gradients at and beside Sn and Sb. In our tests it moved some heavy elements' by next to nothing, and Bi's in Bi₂Se₃ by over half.", "At Zr1, Zr2, Sn and N, a coarser mesh of k-points may change the gradient by up to a quarter, or by 0.04 × 10²¹ V/m² where it is small."], "values": {"sites": {"Zr1": {"Vzz_1e21_V_per_m2": 1.87, "asymmetry": 0.0, "isotope": "91Zr", "quadrupole_coupling_size_MHz": 7.97, "highest_NQR_line_MHz": 2.39}, "Zr2": {"Vzz_1e21_V_per_m2": 2.35, "asymmetry": 0.0, "isotope": "91Zr", "quadrupole_coupling_size_MHz": 10.0, "highest_NQR_line_MHz": 3.0}, "Sn": {"Vzz_1e21_V_per_m2": -27.5, "asymmetry": 0.0}, "Sb": {"Vzz_1e21_V_per_m2": -12.0, "asymmetry": 0.0, "Vzz_axis": "along c", "isotope": "121Sb", "quadrupole_coupling_size_MHz": 157, "highest_NQR_line_MHz": 47.2}, "N": {"Vzz_1e21_V_per_m2": -0.26, "asymmetry": 0.0, "isotope": "14N", "quadrupole_coupling_size_MHz": 0.127, "highest_NQR_line_MHz": 0.095}}}, "structure": {"cell": {"a": 3.403, "c": 13.896}, "sites": [["Zr", "2g", 0, 0, 0.3412], ["Zr", "2h", "1/3", "2/3", 0.1695], ["Sn", "1a", 0, 0, 0], ["Sb", "1d", "1/3", "2/3", 0.5], ["N", "2i", "2/3", "1/3", 0.2547]], "relaxed_in": "r²SCAN", "starting_structure": "a calculated one from the Open Quantum Materials Database"}, "ground_state": {"method": "r²SCAN", "program": "dft", "energy_above_hull_meV_per_atom": 114, "magnetic_order": "none"}, "notes_on_the_results": {"notes": ["By Löwdin's projections, Sb's p orbital along the axis of Vzz holds 1.31 electrons, and the two across it 1.16 each on average. These counts move charge from anions to cations, so they compare only between sites with like neighbours, and to about 0.03 electron. In our tests an imbalance of under 0.2 electron followed the gradient poorly."]}, "run_times": {"this_property": ["r²SCAN single point with electric field gradients (8 atoms, 3,456 k-points): 16 s on 16 vCPUs (Intel Xeon).", "r²SCAN single point with electric field gradients (8 atoms, 1,805 k-points): 18 s on 4 vCPUs (AMD EPYC).", "r²SCAN single point (8 atoms, 900 k-points): 17 s on 4 vCPUs (AMD EPYC).", "Together these used 6.6 vCPU-minutes."]}}